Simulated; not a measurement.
{"formula": "ZrTe5", "space_group": "Cmcm", "property": "phonon spectrum", "method": {"name": "harmonic phonons by finite displacements in r²SCAN+rVV10", "program": "The DFT code for the forces and phonopy 4.13 for the interpolation, with our own scripts for the force constants and sums", "known_error": "In our tests on crystals that r²SCAN makes metals without moments, the entropy at 298 K was typically 2% from the measured one and at worst 13% too low (13 crystals), the highest optical frequency at Γ, without any longitudinal shift, typically 4% and at worst 14% (14), and the zone's boundary wasn't tested."}, "notes": ["The force constants are from frozen waves at 6 distinct wavevectors, on a superlattice that is at least 8 Å across. One 10.5 Å across wasn't run, since it might have passed our limits on one calculation's memory, time or number of runs. The softest waves were calculated again with more k-points.", "The electrons are smeared by 0.15 eV, which weakens any anomaly that comes from the Fermi surface.", "The sums over the modes are given whether or not the crystal survives to each temperature, and leave out anharmonicity, thermal expansion and the electrons' part.", "The k-points can move a metal's low modes far: in our tests a denser mesh raised one by half in one metal, and made a large imaginary one real in another.", "An instability that the Fermi surface causes between the calculated wavevectors could be missed, as could a weak one to a uniform strain.", "The Debye temperature is that of a Debye spectrum with the same mean frequency, and can lie far from the usual one, which rests on the sound waves.", "Wavevectors q are in the reciprocal axes of the conventional cell. After ≡ comes the shortest equivalent one.", "The values leave out spin–orbit coupling."], "caution": "Some of these results are doubtful; see the notes after them.", "values": {"has_imaginary_modes": null, "highest_frequency_cm-1": 235, "optical_frequencies_at_gamma_cm-1": [21, 37, 38, 41, 43, 44, 52, 68, 73, 77, 78, 78, 81, 82, 95, 97, 104, 107, 115, 116, 119, 120, 125, 148, 167, 180, 180, 182, 184, 209, 214, 230, 234], "frequencies_at_zone_boundary_cm-1": {"q = (1, 0, 0) ≡ (0, 1, 0)": [4, 14, 21, 35, 41, 42, 45, 46, 50, 58, 69, 69, 73, 75, 77, 79, 82, 95, 96, 105, 109, 110, 112, 119, 120, 125, 147, 166, 180, 180, 182, 184, 210, 214, 231, 235], "q = (0, 0, 1/2)": [10, 10, 23, 23, 38, 38, 47, 47, 48, 48, 77, 77, 78, 78, 94, 94, 95, 95, 107, 107, 113, 113, 115, 115, 119, 119, 160, 160, 180, 180, 184, 184, 212, 212, 232, 232], "q = (1, 0, 1/2) ≡ (0, 1, 1/2)": [26, 26, 27, 27, 42, 42, 48, 48, 50, 50, 76, 76, 77, 77, 92, 92, 94, 94, 108, 108, 111, 111, 111, 111, 120, 120, 160, 160, 180, 180, 183, 183, 213, 213, 232, 232], "q = (1/2, 1/2, 0)": [42, 45, 56, 57, 66, 66, 70, 71, 73, 76, 80, 83, 88, 89, 102, 103, 108, 109, 109, 110, 111, 111, 120, 120, 130, 130, 137, 138, 169, 170, 189, 189, 196, 196, 219, 219], "q = (1/2, 1/2, 1/2)": [43, 43, 62, 62, 63, 63, 71, 71, 75, 75, 80, 80, 87, 87, 102, 102, 109, 109, 110, 110, 112, 112, 119, 119, 128, 128, 140, 140, 169, 169, 189, 189, 196, 196, 219, 219]}, "dispersion_cm-1": {"(ζ, 0, 0)": {"ζ = 0": [0, 0, 0, 21, 37, 38, 41, 43, 44, 52, 68, 73, 77, 77, 77, 81, 82, 95, 97, 104, 107, 115, 116, 119, 120, 125, 148, 167, 180, 180, 182, 184, 209, 213, 230, 234], "ζ = 1/2*": [42, 45, 56, 58, 65, 65, 70, 71, 73, 76, 80, 83, 88, 89, 102, 103, 108, 109, 109, 111, 111, 111, 120, 120, 130, 130, 137, 138, 169, 170, 189, 189, 196, 196, 219, 219], "ζ = 1": [4, 14, 21, 35, 41, 42, 45, 46, 50, 58, 69, 69, 73, 75, 77, 79, 82, 95, 96, 105, 109, 110, 112, 119, 120, 125, 147, 166, 180, 180, 182, 184, 210, 214, 231, 235]}, "(0, ζ, 0)": {"ζ = 0": [0, 0, 0, 21, 37, 38, 41, 43, 44, 52, 68, 73, 77, 77, 77, 81, 82, 95, 97, 104, 107, 115, 116, 119, 120, 125, 148, 167, 180, 180, 182, 184, 209, 213, 230, 234], "ζ = 1/2*": [4, 10, 21, 24, 39, 41, 44, 44, 45, 55, 68, 71, 74, 77, 77, 80, 82, 95, 96, 104, 108, 113, 114, 119, 120, 125, 148, 167, 180, 180, 182, 184, 209, 214, 231, 234], "ζ = 1": [4, 14, 21, 35, 41, 42, 45, 46, 50, 58, 69, 69, 73, 75, 77, 79, 82, 95, 96, 105, 109, 110, 112, 119, 120, 125, 147, 166, 180, 180, 182, 184, 210, 214, 231, 235]}, "(0, 0, ζ)": {"ζ = 0": [0, 0, 0, 21, 37, 38, 41, 43, 44, 52, 68, 73, 77, 77, 77, 81, 82, 95, 97, 104, 107, 115, 116, 119, 120, 125, 148, 167, 180, 180, 182, 184, 209, 213, 230, 234], "ζ = 1/4*": [3, 14, 16, 24, 30, 41, 43, 44, 46, 60, 69, 75, 77, 80, 81, 85, 93, 97, 98, 106, 108, 115, 115, 119, 120, 123, 152, 166, 180, 181, 182, 184, 210, 213, 231, 233], "ζ = 1/2": [10, 10, 23, 23, 38, 38, 47, 47, 48, 48, 77, 77, 78, 78, 94, 94, 95, 95, 107, 107, 113, 113, 115, 115, 119, 119, 160, 160, 180, 180, 184, 184, 212, 212, 232, 232]}}, "density_of_states": {"bin_width_cm-1": 20, "percent_of_modes": [2, 5, 12, 13, 13, 23, 6, 3, 6, 7, 6, 3]}, "mean_frequency_cm-1": 111, "mean_frequency_by_element_cm-1": {"Zr": 174, "Te": 99}, "debye_temperature_of_the_mean_frequency_K": 214, "widest_gap_cm-1": 0, "zero_point_energy_meV_per_atom": 20.7, "vibrational_free_energy_meV_per_atom": {"50 K": 19, "100 K": 12, "200 K": -18, "298 K": -58, "600 K": -228, "1000 K": -512}, "vibrational_entropy_J_per_K_mol_atoms": {"50 K": 8.5, "100 K": 19.9, "200 K": 35.1, "298 K": 44.6, "600 K": 61.7, "1000 K": 74.4}, "isochoric_heat_capacity_J_per_K_mol_atoms": {"50 K": 12.5, "100 K": 19.8, "200 K": 23.4, "298 K": 24.2, "600 K": 24.8, "1000 K": 24.9}, "isochoric_specific_heat_at_298_K_J_per_g_K": 0.199, "mean_on_site_force_constant_N_per_m": {"Zr": 180, "Te": 89}, "rms_displacement_along_one_axis_at_298_K_Å": null, "rms_displacement_along_one_axis_at_0_K_Å": null, "rms_displacement_by_axis_at_298_K_Å": null}, "measured": ["Measured on ZrTe5 (Cmcm): highest zone-centre phonon 235 cm⁻¹ (film, Raman).", "Measured: standard entropy 265.7 J/(mol K), or 44.29 J/(K·mol of atoms) (298.15 K).", "Measured: standard entropy 265.7 J/(mol K) (298.15 K)."], "structure": {"cell": {"a": 4.022, "b": 14.792, "c": 13.675}, "sites": [["Zr", "4c", 0, 0.1821, 0.25], ["Te", "4c", 0, 0.8324, 0.25], ["Te", "8f", 0, 0.2888, 0.0656], ["Te", "8f", 0, 0.4319, 0.6493]], "relaxed_in": "r²SCAN+rVV10", "starting_structure": "a calculated one from the Materials Project"}, "ground_state": {"method": "r²SCAN+rVV10", "program": "dft", "energy_above_hull_meV_per_atom": 0, "magnetic_order": "none"}, "notes_on_the_results": {"notes": ["No mode is imaginary at the wavevectors that were calculated. Between them the interpolation dips to 20i cm⁻¹ in a few modes, which is probably its own error. Calculated directly at q = (1/4, 1/4, 0), where it gave 19i, the lowest mode is 30 cm⁻¹.", "The mode of 4 cm⁻¹ at the zone-boundary point q = (1, 0, 0) ≡ (0, 1, 0) is within the calculation's noise of zero, and so might be imaginary.", "The zone's boundary is listed only where a wave doubles the cell. The softest mode there has 86% of its kinetic energy on Te and 14% on Zr, and moves the atoms mostly along c. Te moves furthest.", "The spectrum has no gap wider than 6 cm⁻¹.", "The displacements are unsettled and may be far off, and the sums at 50 to 200 K are less sure than the rest, since they rest on the longest waves, which the interpolation makes too soft.", "It's calculated as a metal, without LO–TO splitting, so if the real crystal has a gap, the top of each band of modes may be too low.", "The dispersion's lines are in the reciprocal axes of the conventional cell, and run from Γ up to the wave that doubles the primitive cell. A point with * is interpolated, which is least sure for the lowest branches, and can make a real mode imaginary. On a superlattice under 10 Å across, a low mode with * can be off by half or more, as one was in our test of HfVGe. Here the interpolation may well make the lowest modes too soft.", "The remaining notes are on the crystal's structure and ground state.", "The ground state's bands, in r²SCAN+rVV10, touch or overlap only slightly, and that functional can close a real gap."]}, "run_times": {"this_property": ["r²SCAN+rVV10 single point, 74 runs: from 32 s (12 atoms, 640 k-points) to 5.5 min (48 atoms, 72 k-points) on 16 vCPUs (AMD EPYC), summing to 3.0 h.", "phonopy, phonon spectrum and thermal properties from given force constants (12 atoms): 2 s on 4 vCPUs (AMD EPYC).", "phonopy, phonon density of states from given force constants (12 atoms): 2 s on 4 vCPUs (AMD EPYC).", "phonopy, phonon dispersion from given force constants (12 atoms): 2 s on 4 vCPUs (AMD EPYC).", "Together these used 47 vCPU-hours."]}}